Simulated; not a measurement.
{"material": "amorphous La₂Hf₂O₇", "defect": "S in place of O", "method": "These results are calculated by density functional theory, in the hybrid HSE06 unless a key names another functional. The film is modelled by 6 periodic cells, with no surface, which were chosen from 8 for a low energy and a wide gap. First the learned potential PET-MAD-S 1.6 quenched them from the melt at about 80 K/ps, with springs to keep hot anions from pairing. r²SCAN then aged each by keeping whichever of over 100 local disturbances lowered it, and r²SCAN+rVV10 relaxed it to zero stress. Plain r²SCAN then relaxed its atoms once more. Each site is a random O atom of a cell. The film only relaxes about the defect, and isn't melted or annealed with it, so an impurity that was there during growth may be bonded otherwise. Our plane-wave PAW DFT code relaxed each charge at fixed volume and spin, first in r²SCAN (500 eV) from distorted starts and from the neighbouring charges' structures, and then in HSE06 (450 eV) from the best of those, at Γ. Spin–orbit coupling and zero-point motion are left out. Charged cells have Kumagai and Oba's correction, and vertical levels that of Gake et al., both in our own code, with the film's dielectric constants from perturbation theory in r²SCAN, at Γ in one to three of its cells.", "known_error": "In our tests, mostly on vacancies, H and main-group guests in oxides and nitrides, a site's thermodynamic level in HSE06 moved by 0.05 eV in VASP at the same structures (root mean square), by 0.2 in a cell four times as large, and by 0.2 with 60% more starts, which moved a mean of six sites by 0.1. Most hardly moved, and a few by 1 eV or more. Those starts moved HSE06's vertical levels by 0.4 eV, and formation energies in both HSE06 and r²SCAN by 0.2, apart from two sites in Si₃N₄. Where we compared them, HSE06's gaps of such cells lay from about 1.5 eV under measured ones (SiO₂ and AlN) to about 1 over (Nb₂O₅), so whether a level near an edge is in a real film's gap isn't settled.", "check_against_measurements": "In HSE06, eleven vertical levels in amorphous oxides were 0.9 eV from measured absorption, photoemission and detrapping energies (root mean square), which misses our bar of 0.6, though an absorption also has the attraction that these leave out. The error in a change was 1.2 eV, against 2.1 for predicting none. HSE06's thermodynamic levels in two silicate glasses failed against redox potentials in melts: under 80% of pairs were in order, and changes were worse than predicting none. A melt compensates each charge and these cells don't, and the errors follow the defect's charge, by about 1 eV for each unit.", "definitions": "A level is the Fermi level at which two relaxed charges are equal in energy, whatever barrier lies between them. A vertical level keeps the atoms of its first charge, and has no attraction between electron and hole. Each method's edges are its own highest filled and lowest empty levels of the same cell with nothing added. They can be tail states, and they and the film's own traps can lie on the miscoordinated atoms that a fast quench leaves. U is the level at which a charge gains an electron less that at which it loses one. It is given only at sites where every carrier is on or beside the defect, so its mean needn't be the difference of the mean levels. A carrier counts as spread if under about half of it lies in a sphere of 15 atoms' volume. So small a cell can't hold a shallow, hydrogen-like state. A state with no unpaired electron is spin-restricted. Each method has its own state of each charge, which is the lowest that it found, except that one with a spread carrier has to be 0.7 eV lower to count, and one with a carrier trapped elsewhere 0.5 eV. Charges that weren't tried can be lower, as the film itself can trap further carriers. A bond is any contact within 0.45 Å of the covalent radii's sum that no third atom bridges at over 80°. Formation energies have the Fermi level at the method's own valence edge, and exchange atoms with orthorhombic S₈ and O₂ molecules. They leave out what the glass itself gained, where undoing the defect shows a gain. An atom's spin or share is that in its Voronoi cell.", "charges_tried": ["+2", "+1", "0", "−1"], "site": "5 of 6", "place_angstrom": [11.52, 3.2, 4.21], "bonds_of_the_O_that_was_there_in_r2scan": "Hf at 2.04, La at 2.33, La at 2.44, La at 2.61 Å", "the_host_cells_atoms_by_number_of_bonds_in_r2scan": {"Hf": {"5": 2, "6": 14, "7": 4}, "La": {"5": 2, "6": 7, "7": 5, "8": 5, "9": 1}, "O": {"3": 24, "4": 44, "5": 2}}, "structure_before_relaxing_made_from_the_r2scan_host": {"lattice_angstrom": [[11.899, -0.365, -0.231], [-0.368, 11.691, 0.046], [-0.236, 0.042, 11.936]], "positions_angstrom": {"Hf1": [4.36, 4.83, 10.42], "Hf2": [-0.36, 4.42, 7.81], "Hf3": [10.73, 1.44, 4.86], "Hf4": [8.72, 1.17, 11.61], "Hf5": [6.65, 6.74, 0.29], "Hf6": [11.74, 10.72, 6.38], "Hf7": [5.4, 2.03, 7.09], "Hf8": [2.79, 7.73, 11.57], "Hf9": [5.61, 8.45, 5.95], "Hf10": [6.0, 10.25, 0.56], "Hf11": [6.5, 5.55, 7.18], "Hf12": [2.76, 11.02, 0.64], "Hf13": [8.7, 8.66, 7.18], "Hf14": [7.12, 3.21, 9.58], "Hf15": [0.74, 11.74, 2.92], "Hf16": [0.23, 8.79, 0.29], "Hf17": [10.09, 6.16, 1.78], "Hf18": [4.62, 1.49, 10.52], "Hf19": [5.5, 7.94, 9.35], "Hf20": [1.85, 5.92, 2.36], "La21": [-0.14, 8.06, 8.84], "La22": [0.71, 4.79, 11.11], "La23": [3.4, 2.8, 1.83], "La24": [7.31, 3.71, 1.19], "La25": [11.99, 7.3, 4.8], "La26": [2.93, 6.33, 7.58], "La27": [9.12, 5.72, 10.31], "La28": [10.98, 2.93, 1.85], "La29": [7.02, 1.03, 3.57], "La30": [3.44, -0.05, 5.24], "La31": [1.87, 1.81, 8.21], "La32": [3.19, 10.28, 8.99], "La33": [7.8, 8.74, 3.3], "La34": [9.36, 0.71, 7.9], "La35": [5.45, 5.25, 4.05], "La36": [9.36, 4.45, 4.96], "La37": [8.66, 9.44, 10.55], "La38": [0.07, 0.48, 10.92], "La39": [1.88, 3.38, 5.0], "La40": [3.7, 8.69, 3.12], "O41": [1.29, 7.78, 7.06], "O42": [9.64, 0.12, 10.1], "O43": [6.62, 1.69, 10.95], "O44": [0.68, 1.42, 6.04], "O45": [7.0, 8.5, 1.05], "O46": [8.78, 3.09, 10.68], "O47": [7.85, 4.75, 8.45], "O48": [10.32, 2.72, 6.73], "O49": [5.09, 5.92, 8.73], "O50": [0.65, 10.6, 4.66], "O51": [2.71, 0.61, 10.42], "O52": [10.71, 8.88, 6.57], "O53": [8.85, 2.06, 4.51], "O54": [3.42, 2.11, 6.47], "O55": [6.28, 10.62, 2.55], "O56": [5.49, 9.63, 10.47], "O57": [7.5, 9.18, 5.56], "O58": [4.84, 6.54, 6.11], "O59": [4.14, 9.15, 0.79], "O60": [2.59, 5.08, 9.62], "O61": [9.22, 4.46, 2.61], "O62": [2.23, 7.07, 4.05], "O63": [4.69, 6.82, 11.15], "O64": [7.81, 10.96, 0.09], "O65": [1.83, 11.06, 7.26], "O66": [4.22, 9.64, 5.16], "O67": [-0.05, 6.1, 2.98], "O68": [11.06, 9.44, 10.42], "O69": [7.27, 1.94, 8.03], "O70": [8.5, 1.77, 1.54], "O71": [8.41, 5.88, 0.6], "O72": [2.38, 1.5, 3.67], "O73": [8.27, 10.13, 8.27], "O74": [9.85, 11.44, 5.93], "O75": [7.48, 5.72, 5.44], "O76": [6.91, 7.59, 7.59], "O77": [1.32, 3.99, 1.63], "O78": [6.42, 4.71, 10.98], "O79": [11.2, 5.35, 9.08], "O80": [2.66, 5.85, 12.44], "O81": [10.92, 1.37, 0.15], "O82": [5.02, 3.19, 9.2], "O83": [7.24, 7.44, 10.39], "O84": [5.66, 3.89, 6.37], "O85": [4.77, 9.0, 7.75], "O86": [11.01, 5.53, 6.2], "O87": [10.32, 7.76, 0.46], "O88": [5.79, 7.75, 3.93], "O89": [1.85, 9.72, 11.23], "O90": [11.32, 0.68, 3.07], "O91": [0.34, 10.52, 1.32], "O92": [1.78, 7.91, 1.48], "O93": [3.21, 4.65, 3.4], "O94": [5.77, 2.87, 2.82], "O95": [1.49, 4.3, 7.12], "O96": [9.46, 7.66, 8.78], "O97": [2.02, 0.97, 1.05], "O98": [0.25, 3.07, 9.37], "O99": [-0.05, 0.22, 8.43], "O100": [5.94, 5.64, 1.81], "O101": [0.79, 7.34, 10.96], "O102": [4.95, 0.15, 0.26], "O103": [3.96, 3.14, 11.55], "O104": [9.7, 7.32, 3.42], "O105": [10.92, 4.94, 0.22], "O106": [3.21, 7.97, 9.54], "O107": [2.75, 10.79, 2.68], "O108": [4.66, 0.71, 8.61], "O109": [5.71, 0.85, 5.55], "S110": [11.52, 3.2, 4.21]}}, "gap_in_hse06_ev": 5.45, "gap_in_r2scan_ev": 4.37, "levels": [{"charges": "+2/+1", "above_valence_edge_in_hse06_ev": 2.52, "below_conduction_edge_in_hse06_ev": 2.93, "above_valence_edge_in_r2scan_ev": 1.58}, {"charges": "+1/0", "above_valence_edge_in_hse06_ev": 1.1, "below_conduction_edge_in_hse06_ev": 4.35, "above_valence_edge_in_r2scan_ev": 0.49}, {"charges": "0/−1", "above_valence_edge_in_hse06_ev": 5.13, "below_conduction_edge_in_hse06_ev": 0.32, "above_valence_edge_in_r2scan_ev": 4.3, "notes_on_hse06": ["Here the spin changes on the atoms beside the S, and hardly on the S itself."]}, {"charges": "+2/0", "above_valence_edge_in_hse06_ev": 1.81, "below_conduction_edge_in_hse06_ev": 3.64, "above_valence_edge_in_r2scan_ev": 1.03}], "vertical_levels": [{"from_charge": "+2", "to_charge": "+1", "above_valence_edge_in_hse06_ev": 4.9, "below_conduction_edge_in_hse06_ev": 0.55}, {"from_charge": "+1", "to_charge": "+2", "above_valence_edge_in_hse06_ev": -0.35, "below_conduction_edge_in_hse06_ev": 5.8, "notes_on_hse06": ["Here it lies within the valence band."]}, {"from_charge": "+1", "to_charge": "0", "above_valence_edge_in_hse06_ev": 2.68, "below_conduction_edge_in_hse06_ev": 2.77}, {"from_charge": "0", "to_charge": "+1", "above_valence_edge_in_hse06_ev": 0.13, "below_conduction_edge_in_hse06_ev": 5.32}, {"from_charge": "−1", "to_charge": "0", "above_valence_edge_in_hse06_ev": 4.16, "below_conduction_edge_in_hse06_ev": 1.29}], "u_by_charge_in_hse06_ev": {"+1": -1.41, "0": 4.02}, "states_in_hse06": [{"charge": "+2", "unpaired_electrons": 0, "carriers": "on or beside the defect", "lowest_of_the_charges_tried_at_fermi_levels": "below 1.81 eV", "formation_energy_in_r2scan_ev": 0.59, "correction_included_in_hse06_ev": 0.55, "bonds_of_the_added_S": "O at 1.65, Hf at 2.79, Hf at 2.91, La at 2.98, La at 3.03 Å", "new_bonds_between_anions": ["O86–S110 at 1.65 Å"], "unpaired_electrons_tried_in_either_method": [0, 2], "starts": {"HSE06": 1, "r²SCAN": 17}, "largest_force_ev_per_angstrom": 0.01, "relaxed_positions_of_atoms_that_moved_over_0.15_angstrom": {"Hf2": [-0.11, 4.82, 7.76], "Hf3": [10.94, 1.6, 5.08], "Hf5": [6.56, 6.86, 0.3], "Hf6": [11.79, 10.75, 6.54], "Hf7": [5.44, 1.84, 7.14], "Hf8": [2.76, 7.94, 11.54], "Hf11": [6.31, 5.43, 7.1], "Hf12": [2.86, 10.75, 0.82], "Hf14": [7.18, 3.17, 9.43], "Hf15": [0.7, 11.62, 3.05], "Hf16": [-0.02, 8.66, 0.75], "Hf17": [9.89, 6.06, 1.61], "Hf20": [1.75, 5.75, 2.54], "La21": [-0.1, 8.2, 9.09], "La22": [0.48, 4.89, 11.13], "La23": [3.29, 2.67, 1.83], "La24": [7.04, 3.65, 1.01], "La25": [11.78, 7.89, 4.11], "La27": [8.93, 5.82, 10.21], "La28": [10.72, 2.77, 1.85], "La30": [3.45, -0.32, 5.27], "La31": [1.77, 2.05, 8.38], "La32": [3.38, 10.39, 8.97], "La34": [9.46, 0.85, 8.07], "La35": [5.45, 5.28, 3.87], "La36": [9.17, 4.42, 4.93], "La39": [2.65, 3.19, 5.31], "La40": [3.69, 8.49, 3.07], "O41": [0.7, 6.78, 7.54], "O42": [9.77, 0.0, 10.14], "O43": [6.71, 1.87, 11.03], "O44": [0.85, 1.44, 6.14], "O46": [8.98, 2.69, 10.05], "O47": [7.77, 4.75, 8.27], "O48": [10.57, 3.05, 6.57], "O50": [0.62, 10.6, 4.84], "O51": [2.7, 1.13, 10.33], "O53": [9.1, 2.15, 4.35], "O54": [3.47, 1.6, 6.78], "O55": [6.47, 10.78, 2.52], "O59": [4.35, 9.15, 0.88], "O60": [2.56, 5.12, 9.9], "O62": [1.95, 7.18, 4.0], "O65": [1.74, 10.55, 7.34], "O66": [4.21, 9.45, 5.11], "O67": [0.02, 6.95, 2.14], "O68": [11.16, 9.55, 10.92], "O69": [7.36, 1.96, 7.83], "O70": [8.55, 1.89, 1.4], "O71": [8.19, 5.8, 0.56], "O72": [2.52, 1.46, 3.73], "O74": [9.93, 11.68, 6.03], "O75": [7.28, 5.5, 5.35], "O77": [1.31, 4.0, 1.48], "O78": [6.54, 4.7, 10.76], "O79": [11.02, 5.5, 9.13], "O80": [2.68, 6.56, 13.14], "O84": [5.3, 3.76, 6.37], "O86": [11.43, 5.29, 5.25], "O87": [10.01, 7.55, 0.14], "O89": [2.23, 9.98, 10.96], "O90": [11.58, 0.96, 3.24], "O91": [-0.3, 9.95, 2.35], "O92": [1.93, 8.93, 1.22], "O95": [1.76, 4.29, 7.16], "O96": [9.5, 7.83, 8.89], "O97": [1.8, 0.48, 1.1], "O98": [0.21, 3.46, 9.26], "O99": [0.03, 0.34, 8.55], "O100": [5.81, 5.63, 1.68], "O101": [0.77, 7.43, 11.21], "O103": [4.27, 3.26, 11.76], "O105": [10.62, 4.69, 0.24], "O107": [2.74, 10.7, 2.92], "O108": [5.08, 0.6, 8.84], "S110": [12.02, 4.15, 4.21]}}, {"charge": "+1", "unpaired_electrons": 1, "carriers": "on or beside the defect", "formation_energy_in_r2scan_ev": 2.17, "correction_included_in_hse06_ev": 0.19, "bonds_of_the_added_S": "Hf at 2.83, La at 2.88, La at 2.90, Hf at 2.97, La at 2.98 Å", "atoms_with_most_spin": [{"atom": "S110", "spin": 0.48}, {"atom": "O86", "spin": 0.44, "from_the_added_atom_angstrom": 2.5, "bonds": "Hf at 2.16, La at 2.38, La at 2.46 Å"}], "unpaired_electrons_tried_in_either_method": [1], "starts": {"HSE06": 1, "r²SCAN": 20}, "largest_force_ev_per_angstrom": 0.029, "relaxed_positions_of_atoms_that_moved_over_0.15_angstrom": {"Hf3": [10.79, 1.55, 5.01], "Hf4": [8.77, 1.17, 11.47], "Hf8": [2.78, 7.95, 11.58], "Hf11": [6.33, 5.48, 7.12], "Hf12": [2.87, 10.79, 0.82], "Hf14": [7.2, 3.16, 9.42], "Hf16": [0.0, 8.69, 0.69], "Hf17": [9.94, 6.11, 1.64], "Hf20": [1.72, 5.78, 2.52], "La21": [-0.1, 8.25, 9.05], "La22": [0.5, 4.84, 11.08], "La23": [3.3, 2.68, 1.82], "La24": [7.1, 3.66, 1.04], "La25": [11.9, 7.5, 4.84], "La27": [8.96, 5.82, 10.22], "La28": [10.76, 2.8, 1.79], "La30": [3.44, -0.22, 5.24], "La31": [1.77, 1.93, 8.36], "La32": [3.34, 10.37, 8.95], "La34": [9.47, 0.82, 8.08], "La35": [5.38, 5.29, 3.91], "La36": [9.11, 4.51, 4.86], "La38": [0.16, 0.37, 11.03], "La39": [2.42, 3.25, 5.26], "La40": [3.62, 8.52, 3.11], "O41": [1.1, 7.71, 7.13], "O42": [9.79, -0.04, 10.16], "O43": [6.72, 1.84, 10.99], "O46": [8.99, 2.67, 10.02], "O47": [7.8, 4.76, 8.28], "O48": [10.34, 2.84, 6.61], "O51": [2.69, 1.1, 10.31], "O53": [9.02, 2.18, 4.28], "O54": [3.44, 1.8, 6.7], "O55": [6.49, 10.75, 2.55], "O59": [4.36, 9.17, 0.91], "O60": [2.58, 5.07, 9.88], "O62": [1.98, 7.11, 4.05], "O67": [0.06, 6.95, 2.03], "O68": [11.18, 9.42, 10.7], "O69": [7.33, 1.93, 7.84], "O70": [8.58, 1.89, 1.36], "O71": [8.24, 5.82, 0.54], "O74": [9.86, 11.63, 5.96], "O75": [7.25, 5.65, 5.35], "O77": [1.32, 4.05, 1.4], "O78": [6.56, 4.68, 10.77], "O79": [11.2, 5.53, 8.97], "O80": [2.74, 6.61, 13.21], "O84": [5.42, 3.8, 6.35], "O86": [10.93, 5.55, 5.98], "O87": [9.99, 7.64, 0.22], "O89": [2.22, 9.99, 10.97], "O90": [11.52, 0.95, 3.19], "O91": [-0.3, 10.37, 1.79], "O92": [1.94, 8.94, 1.24], "O93": [3.16, 4.5, 3.42], "O96": [9.48, 7.78, 8.87], "O97": [1.94, 0.64, 1.09], "O98": [0.09, 3.27, 9.29], "O101": [0.82, 7.42, 11.18], "O103": [4.27, 3.25, 11.73], "O104": [9.63, 7.19, 3.39], "O105": [10.64, 4.74, 0.14], "O107": [2.73, 10.75, 2.91], "O108": [4.99, 0.61, 8.77], "S110": [11.9, 4.19, 4.17]}}, {"charge": "0", "unpaired_electrons": 0, "lowest_of_the_charges_tried_at_fermi_levels": "above 1.81 eV and below 5.13 eV", "formation_energy_in_r2scan_ev": 2.66, "bonds_of_the_added_S": "Hf at 2.72, La at 2.82, La at 2.87, La at 2.90, Hf at 2.92, La at 3.31 Å", "unpaired_electrons_tried_in_either_method": [0], "starts": {"HSE06": 1, "r²SCAN": 13}, "largest_force_ev_per_angstrom": 0.028, "relaxed_positions_of_atoms_that_moved_over_0.15_angstrom": {"Hf2": [-0.43, 4.69, 7.7], "Hf3": [10.8, 1.61, 4.97], "Hf4": [8.78, 1.15, 11.45], "Hf8": [2.79, 7.96, 11.6], "Hf11": [6.35, 5.49, 7.11], "Hf12": [2.88, 10.79, 0.84], "Hf14": [7.2, 3.14, 9.41], "Hf16": [0.01, 8.68, 0.68], "Hf17": [9.95, 6.08, 1.62], "Hf20": [1.7, 5.74, 2.51], "La21": [-0.12, 8.24, 9.04], "La22": [0.51, 4.85, 11.05], "La23": [3.31, 2.67, 1.8], "La24": [7.13, 3.66, 1.04], "La25": [11.83, 7.31, 4.94], "La27": [8.96, 5.81, 10.21], "La28": [10.77, 2.79, 1.76], "La30": [3.41, -0.2, 5.23], "La31": [1.7, 2.03, 8.35], "La32": [3.31, 10.38, 8.93], "La34": [9.48, 0.83, 8.06], "La35": [5.39, 5.28, 3.91], "La36": [9.17, 4.6, 4.85], "La38": [0.17, 0.34, 11.02], "La39": [2.36, 3.27, 5.23], "La40": [3.57, 8.5, 3.13], "O41": [1.1, 7.65, 7.17], "O42": [9.79, -0.06, 10.13], "O43": [6.72, 1.82, 10.97], "O46": [9.0, 2.65, 10.01], "O47": [7.8, 4.75, 8.29], "O48": [10.35, 2.9, 6.58], "O51": [2.69, 1.12, 10.26], "O52": [10.67, 9.01, 6.64], "O53": [9.01, 2.2, 4.28], "O54": [3.41, 1.83, 6.71], "O55": [6.52, 10.75, 2.55], "O59": [4.36, 9.17, 0.93], "O60": [2.6, 5.02, 9.82], "O62": [1.96, 7.06, 4.06], "O65": [1.76, 10.9, 7.28], "O66": [4.15, 9.5, 5.16], "O67": [0.07, 6.94, 1.99], "O68": [11.18, 9.4, 10.67], "O69": [7.32, 1.92, 7.82], "O70": [8.59, 1.86, 1.35], "O71": [8.24, 5.82, 0.52], "O74": [9.87, 11.67, 5.94], "O75": [7.24, 5.64, 5.33], "O77": [1.4, 4.04, 1.32], "O78": [6.57, 4.66, 10.77], "O79": [11.18, 5.57, 9.06], "O80": [2.75, 6.62, 13.23], "O84": [5.41, 3.82, 6.36], "O86": [10.63, 5.77, 6.26], "O87": [9.99, 7.64, 0.23], "O89": [2.23, 10.01, 10.98], "O90": [11.47, 0.92, 3.16], "O91": [-0.29, 10.38, 1.75], "O92": [1.94, 8.95, 1.24], "O93": [3.18, 4.48, 3.4], "O95": [1.47, 4.46, 7.14], "O96": [9.46, 7.79, 8.88], "O97": [1.96, 0.65, 1.07], "O98": [0.04, 3.34, 9.25], "O101": [0.85, 7.43, 11.18], "O103": [4.28, 3.23, 11.72], "O104": [9.62, 7.11, 3.41], "O105": [10.64, 4.72, 0.12], "O107": [2.74, 10.75, 2.91], "O108": [5.0, 0.6, 8.76], "S110": [11.92, 4.13, 4.02]}}, {"charge": "−1", "unpaired_electrons": 1, "carriers": "on or beside the defect", "lowest_of_the_charges_tried_at_fermi_levels": "above 5.13 eV", "formation_energy_in_r2scan_ev": 6.96, "correction_included_in_hse06_ev": -0.03, "bonds_of_the_added_S": "Hf at 2.70, Hf at 2.75, La at 2.76, La at 2.85, La at 2.91, La at 3.42 Å", "atoms_with_most_spin": [{"atom": "Hf20", "spin": 0.18, "from_the_added_atom_angstrom": 2.7, "bonds": "O at 2.00, O at 2.07, O at 2.12, O at 2.12, O at 2.19, S at 2.70 Å"}, {"atom": "Hf17", "spin": 0.17, "from_the_added_atom_angstrom": 3.7, "bonds": "O at 2.07, O at 2.07, O at 2.08, O at 2.10, O at 2.15, O at 2.15 Å"}, {"atom": "La28", "spin": 0.13, "from_the_added_atom_angstrom": 2.8, "bonds": "O at 2.26, O at 2.45, O at 2.48, O at 2.48, O at 2.57, O at 2.62, S at 2.85 Å"}], "other_minima": [{"uncorrected_energy_over_this_in_hse06_ev": -0.23, "unpaired_electrons": 1, "carriers": "some trapped elsewhere in the film"}], "unpaired_electrons_tried_in_either_method": [1], "starts": {"HSE06": 2, "r²SCAN": 11}, "largest_force_ev_per_angstrom": 0.036, "relaxed_positions_of_atoms_that_moved_over_0.15_angstrom": {"Hf2": [-0.4, 4.71, 7.68], "Hf3": [10.83, 1.66, 4.96], "Hf4": [8.79, 1.17, 11.48], "Hf8": [2.78, 7.93, 11.62], "Hf11": [6.35, 5.49, 7.11], "Hf12": [2.89, 10.78, 0.85], "Hf14": [7.21, 3.17, 9.43], "Hf16": [0.02, 8.72, 0.63], "Hf17": [10.02, 6.07, 1.64], "Hf20": [1.55, 5.7, 2.53], "La21": [-0.13, 8.27, 9.01], "La22": [0.55, 4.88, 11.03], "La24": [7.16, 3.67, 1.07], "La25": [11.81, 7.35, 4.93], "La27": [9.0, 5.83, 10.22], "La28": [10.84, 2.87, 1.74], "La30": [3.42, -0.21, 5.23], "La31": [1.7, 2.03, 8.35], "La32": [3.3, 10.39, 8.95], "La34": [9.5, 0.86, 8.04], "La35": [5.37, 5.26, 3.9], "La36": [9.17, 4.62, 4.84], "La38": [0.18, 0.35, 11.04], "La39": [2.38, 3.28, 5.24], "La40": [3.51, 8.46, 3.13], "O41": [1.11, 7.67, 7.15], "O42": [9.78, -0.03, 10.13], "O43": [6.72, 1.83, 10.99], "O46": [9.0, 2.7, 10.06], "O47": [7.8, 4.77, 8.29], "O48": [10.36, 2.91, 6.61], "O51": [2.71, 1.12, 10.24], "O52": [10.65, 9.03, 6.61], "O53": [8.97, 2.19, 4.37], "O54": [3.43, 1.82, 6.73], "O55": [6.54, 10.74, 2.55], "O59": [4.37, 9.15, 0.93], "O60": [2.62, 5.06, 9.81], "O62": [1.91, 7.05, 4.07], "O65": [1.77, 10.88, 7.27], "O66": [4.11, 9.47, 5.15], "O67": [0.08, 7.14, 2.02], "O68": [11.15, 9.44, 10.61], "O69": [7.34, 1.94, 7.85], "O70": [8.6, 1.87, 1.37], "O74": [9.89, 11.71, 5.95], "O75": [7.24, 5.66, 5.33], "O77": [1.36, 3.98, 1.31], "O78": [6.57, 4.69, 10.79], "O79": [11.2, 5.59, 9.03], "O80": [2.6, 6.53, 13.13], "O84": [5.43, 3.81, 6.37], "O86": [10.64, 5.78, 6.24], "O87": [10.02, 7.66, 0.2], "O89": [2.19, 10.03, 10.99], "O90": [11.48, 0.94, 3.15], "O91": [-0.22, 10.49, 1.62], "O92": [1.97, 8.94, 1.24], "O93": [3.17, 4.5, 3.39], "O95": [1.52, 4.48, 7.15], "O96": [9.45, 7.8, 8.85], "O97": [2.02, 0.69, 1.07], "O98": [0.07, 3.37, 9.25], "O101": [0.82, 7.48, 11.13], "O103": [4.27, 3.24, 11.71], "O104": [9.62, 7.09, 3.44], "O105": [10.67, 4.8, 0.04], "O107": [2.74, 10.73, 2.92], "O108": [5.02, 0.59, 8.77], "S110": [11.93, 4.03, 4.1]}}]}